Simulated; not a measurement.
{"formula": "Sr2Ru2GeN", "space_group": "Immm", "property": "Mössbauer parameters", "of": {"nucleus": "99Ru"}, "method": {"name": "r²SCAN", "program": "dft", "known_error": "In our tests its isomer shifts missed 11 measured ones by 0.06 mm/s on average, of a range of 1.9."}, "notes": ["The parameters are for atoms at rest. Velocities are for the γ ray of 89.4 keV. The coupling is eQVzz, for the excited level's tabulated quadrupole moment Q of +231 mb (Stone, IAEA, INDC(NDS)-0833, 2021).", "The isomer shift is against Ru metal, from the density at the nucleus by a straight line that is fitted to the measured shifts of 11 sites. Four of those are complex ions, which we calculated in salts of our own choice. We haven't compared this nucleus's calculated couplings with measured ones."], "structure": {"cell": {"a": 3.991, "b": 6.6, "c": 9.573}, "sites": [["Sr", "4i", 0, 0, 0.3076], ["Ru", "4g", 0, 0.2163, 0], ["Ge", "2b", 0, 0.5, 0.5], ["N", "2d", 0.5, 0, 0.5]], "relaxed_in": "r²SCAN", "starting_structure": "a calculated one, made by putting other elements into a structure from the Materials Project or the Crystallography Open Database and relaxing it with the learned potential PET-OMat"}, "values": {"sites": {"Ru": {"isomer_shift_mm_per_s": -0.15, "quadrupole_coupling_mm_per_s": -1.12, "Vzz_1e21_V_per_m2": -14.5, "asymmetry": 0.5, "Vzz_axis": "along b (towards a neighbouring N)"}}}, "ground_state": {"method": "r²SCAN", "program": "dft", "energy_above_hull_meV_per_atom": 39, "magnetic_order": "none"}, "notes_on_the_results": {"notes": ["By Löwdin's projections, Ru's d orbitals hold 7.35 electrons, and dxy + dx²−y² − (dxz + dyz)/2 − dz² is +0.63, with z along the axis of Vzz. These counts move charge from anions to cations, so they compare only between sites with like neighbours, and to about 0.03 electron. A positive imbalance makes Vzz more positive, but uneven p orbitals, which aren't counted, often outweigh it."]}, "run_times": {"this_property": ["r²SCAN single point with electric field gradients, 2 runs (6 atoms): 11 s (1,600 k-points) and 19 s (3,600 k-points) on 16 vCPUs (AMD EPYC).", "r²SCAN single point (6 atoms, 720 k-points): 20 s on 4 vCPUs (AMD EPYC).", "Together these used 9.3 vCPU-minutes."]}}